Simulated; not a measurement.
{"formula": "VAuGa", "space_group": "P2_1/m", "property": "magnetic ground state among collinear orders", "method": {"name": "r²SCAN", "program": "dft", "known_error": "On metals of V to Ni other than oxides and halides in our tests, it told rightly whether a magnet has a net moment or is an antiferromagnet in 82 of 96, made strong magnets' net moments 14% too large on average, and gave moments to 13 of 22 that have no magnetic order. Its competing phases and elements may have used any of our builds. Put on one zero, their energies agreed within 0.13 meV per atom in nine of ten, but about one magnetic run in fifty ended in another state."}, "notes": ["The moments are spins alone, and a site's is that within a sphere whose radius is about 0.4 of its atom's shortest bond.", "The values with spin–orbit coupling rest on a further run, with no atom moved and the spins started along c. All the others leave it out.", "Plain r²SCAN's moments in the antiferromagnetic metals that we tested were about right where the measured ones are large, but 1 to 2 μB too high where those are about 2 μB or less. Plain r²SCAN also gives moments, small or large, to many metals that have no magnetic order.", "r²SCAN's large moments on V made several metals' volumes over 5% too large in our tests."], "caution": "Some of these results are doubtful; see the notes after them.", "structure": {"cell": {"a": 2.88, "b": 4.363, "c": 7.514, "beta": 96.64}, "sites": [["V", "2e", 0.1222, 0.25, 0.0912], ["Au", "2e", 0.7137, 0.25, 0.4124], ["Ga", "2e", 0.4022, 0.25, 0.7841]], "relaxed_in": "r²SCAN", "starting_structure": "a calculated one from the Alexandria database"}, "values": {"magnetic_order": "antiferromagnetic", "kind_of_order_is_decided_in_this_method": true, "net_moment_μB_per_formula_unit": 0.0, "site_moments_μB": {"V": [1.59, -1.59]}, "with_spin_orbit": {"sizes_of_spin_moments_μB": {"V": 1.57}}, "without_it_on_the_same_k_points": {"sizes_of_spin_moments_μB": {"V": 1.58}}, "list_of_orders": [{"order": "the ground state's order (spins opposed in all of the V–V pairs at 2.63 Å and all at 2.88 Å)", "energy_meV_per_magnetic_atom": -127}, {"order": "spins opposed in half of the V–V pairs at 2.63 Å and all at 2.88 Å (0.6 μB on V)", "energy_meV_per_magnetic_atom": -4.9}, {"order": "spins opposed in all of the V–V pairs at 2.63 Å and none at 2.88 Å (0.6 μB on V)", "energy_meV_per_magnetic_atom": -4.4}, {"order": "no moments", "energy_meV_per_magnetic_atom": 0}]}, "ground_state": {"method": "r²SCAN", "program": "dft", "energy_above_hull_meV_per_atom": 3}, "notes_on_the_results": {"notes": ["By their coarse meshes of k-points, the list's energies can be several meV off.", "Spins are opposed in all of the V–V pairs at 2.63 Å and in all at 2.88 Å. The spins form alternating (120) layers, 1.7 Å apart. Only some starts reach its moments, and DFT often gives such a metal moments that the real one lacks, so this one's may not be real.", "This is the lowest state found from 20 collinear starts. The list's distances and energies, per V, are from rougher runs with fewer k-points, on one structure close to the final one. With the two compared states relaxed and with the full k-points, this state lies 99 meV per V below the state without moments. The list leaves out further states, from −109 up."]}}